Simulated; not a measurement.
{"formula": "C17H10AgF5N4O2", "space_group": "P-1", "property": "point defect", "of": {"defect": "N vacancy", "site_is_one_of": [["N", "2i", 0.1585, 0.8212, 0.5805], ["N", "2i", 0.3246, 0.8751, 0.516], ["N", "2i", 0.3231, 0.298, 0.2274], ["N", "2i", 0.4028, 0.1686, 0.2685]]}, "method": {"name": "HSE06 supercell at one k-point, with the atoms held where r²SCAN+rVV10 left them after a search in PBEsol, and corrected for its size", "program": "VASP 6.6.1, with our DFT code for the band gap and the permittivities, and pydefect 0.10.1 for the correction", "known_error": "Seven anion vacancies' levels were 0.5 eV from measured ones on average."}, "notes": ["Charges from +3 to −1 were calculated, in a supercell of 156 atoms whose images lie 10.8 Å apart. There, at one mean-value k-point, away from Γ, VASP relaxed 18 defect structures with PBEsol, and then, with r²SCAN+rVV10, the best at each charge that the defect held. A relaxation stops, often at its first step in the second functional, once it is predicted to gain under 4 meV more in the first or 8 meV in the second, and that gain is counted. One that runs out of steps may have up to 50 meV left. The size correction (after Kumagai and Oba) uses a static permittivity of 3.1 to 4.7 by axis. Of the four sites that N has, only three were calculated.", "Only the nearest neighbours are listed, so longer bonds may be left out.", "The remaining notes are on the crystal's structure and ground state.", "r²SCAN+rVV10 puts Cu's and Ag's filled d levels too high, so such a compound's gap is typically 0.6 to 1.1 eV too narrow, and can close."], "caution": "Some of these results are doubtful; see the notes after them.", "values": {"host_band_gap_eV": 2.82, "stable_charges": [1, 0, -1], "transition_levels": [{"charges": "+1/0", "above_valence_band_eV": 0.19, "below_conduction_band_eV": 2.64}, {"charges": "0/-1", "above_valence_band_eV": 1.81, "below_conduction_band_eV": 1.02}]}, "structure": {"cell": {"a": 5.419, "b": 10.325, "c": 14.999, "alpha": 73.44, "beta": 87.53, "gamma": 83.77}, "sites": [["Ag", "2i", 0.1696, 0.0417, 0.3881], ["C", "2i", 0.0252, 0.3615, 0.0094], ["C", "2i", 0.0862, 0.3774, 0.5635], ["C", "2i", 0.1164, 0.5436, 0.4143], ["C", "2i", 0.1485, 0.586, 0.9347], ["C", "2i", 0.1706, 0.446, 0.9452], ["C", "2i", 0.1985, 0.6913, 0.6297], ["C", "2i", 0.2061, 0.4204, 0.4769], ["C", "2i", 0.2249, 0.811, 0.8236], ["C", "2i", 0.2452, 0.7846, 0.1863], ["C", "2i", 0.2658, 0.8386, 0.2726], ["C", "2i", 0.3011, 0.6755, 0.8659], ["C", "2i", 0.3329, 0.884, 0.0961], ["C", "2i", 0.3813, 0.8855, 0.7575], ["C", "2i", 0.4024, 0.6062, 0.6146], ["C", "2i", 0.4236, 0.3395, 0.4525], ["C", "2i", 0.4633, 0.3718, 0.1621], ["C", "2i", 0.4715, 0.2004, 0.498], ["O", "2i", 0.08, 0.9152, 0.2852], ["O", "2i", 0.4632, 0.8029, 0.3149], ["N", "2i", 0.1585, 0.8212, 0.5805], ["N", "2i", 0.3246, 0.8751, 0.516], ["N", "2i", 0.3231, 0.298, 0.2274], ["N", "2i", 0.4028, 0.1686, 0.2685], ["H", "2i", 0.044, 0.2542, 0.0147], ["H", "2i", 0.0468, 0.8599, 0.8379], ["H", "2i", 0.0566, 0.6565, 0.6818], ["H", "2i", 0.157, 0.2856, 0.6151], ["H", "2i", 0.2029, 0.5757, 0.3463], ["H", "2i", 0.298, 0.4028, 0.9012], ["H", "2i", 0.3311, 0.9921, 0.7233], ["H", "2i", 0.3444, 0.1475, 0.5498], ["H", "2i", 0.3818, 0.4746, 0.1303], ["H", "2i", 0.4188, 0.4997, 0.6534], ["F", "2i", 0.0109, 0.7606, 0.173], ["F", "2i", 0.1768, 0.9978, 0.0734], ["F", "2i", 0.3426, 0.8285, 0.0251], ["F", "2i", 0.3918, 0.665, 0.1962], ["F", "2i", 0.4409, 0.0831, 0.8937]], "relaxed_in": "r²SCAN+rVV10", "starting_structure": "a measured one from the Crystallography Open Database"}, "ground_state": {"method": "r²SCAN+rVV10", "program": "our DFT code", "energy_above_hull_meV_per_atom": 345, "magnetic_order": "none"}, "notes_on_the_results": {"notes": ["VASP then ran HSE06 on three of the defect's structures and on the perfect cell, with the atoms held. Those are the states that were stable in r²SCAN or might become so, and the hybrid hasn't tested any other charge. The valence-band top is the perfect cell's highest level, moved by r²SCAN's step from its k-point to the true top, and the gap of 2.8 eV is HSE06's by our DFT code.", "As the Fermi level rises through the gap, the defect's charge goes from +1 to 0, then −1. (+1/0) lies 0.19 eV above the valence-band top and 2.64 eV below the conduction-band bottom. (0/−1) lies 1.81 eV above the valence-band top and 1.02 eV below the conduction-band bottom.", "Counting from the valence-band top, the study from r²SCAN+rVV10's energies, in the same gap, has (+1/0) at 0.50 eV; (0/−1) at 1.93 eV.", "At a charge of +1, one H atom nearby moves 1.6 Å towards the site, and then has 1 C at 1.09 Å, and one C and one N have formed a bond of 1.40 Å. At a charge of 0, with one unpaired electron and 63% of the atoms' spin on three C and one Ag, one H atom nearby moves 1.5 Å towards the site, and then has 1 C at 1.09 Å, and one C and one N have formed a bond of 1.36 Å. At a charge of −1, one H atom nearby moves 1.4 Å towards the site, and then has 1 C at 1.09 Å, and one C and one N have formed a bond of 1.36 Å.", "It didn't settle on every site, so a lower one may have been missed.", "In the study in r²SCAN, the last hole at a charge of +1 is bound hardly more deeply, if at all, than one that traps itself in the perfect crystal, which gains 0.45 eV with its self-interaction avoided. So it may belong or pass to the host, and that charge may not be stable. HSE06 often makes so wide a gap too narrow, by a few tenths of an eV or, in the widest, by over 2 eV, so levels may lie further from one edge or both than is given, and one just inside the true gap may be missed.", "The remaining notes are on the crystal's structure and ground state.", "Its volume ends 7% smaller than in the measured structure from which it began. The calculation leaves out thermal and zero-point expansion."]}, "run_times": {"this_property": ["Our DFT code, r²SCAN single point, 2 runs (78 atoms): 12 s (18 k-points) and 31 s (60 k-points) on 16 vCPUs (AMD EPYC).", "Our DFT code, r²SCAN single point with band energies, 3 runs (78 atoms): from 19 s (30 k-points, bands at 4 k-points) to 37 s (18 k-points, bands at 57 k-points) on 16 vCPUs, summing to 84 s.", "Our DFT code, HSE06 single point (78 atoms, 8 k-points): 3.4 min on 32 vCPUs (Intel Xeon).", "Our DFT code, r²SCAN DFPT Γ-point phonons, permittivity and Born charges with their ground state (78 atoms, 24 k-points, further k-points of its own for the field's response): 9.3 min on 16 vCPUs (AMD EPYC).", "pydefect, finite-size charge corrections, 17 runs: 2 to 4 s each on 4 vCPUs, summing to 44 s.", "Its runs, timed or not, include those on the perfect crystal, and the semilocal search for the defect's structures."]}}